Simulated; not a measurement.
{"formula": "BaPd4Si12", "space_group": "Im-3", "property": "relaxed structure and formation energy", "method": {"name": "r²SCAN", "program": "dft", "known_error": "On alloys and other crystals with few anions or none in our tests, it missed measured formation enthalpies by 0.05 eV per atom and volumes by 1.5% on average. Its competing phases and elements may have used any of our builds. Put on one zero, their energies agreed within 0.13 meV per atom in nine of ten, but about one magnetic run in fifty ended in another state."}, "notes": ["A learned potential took the relaxation's first steps, and DFT finished it. No distortion of lower symmetry was looked for, except any that an order of spins or orbitals brings, so the crystal may be unstable against one.", "The hull is built from a list of measured and predicted phases of these elements, in the same method. Most of those were relaxed by a learned potential and then loosely by DFT, which in a few left the potential's cell as it was.", "In our tests the cohesive energies of 22 transition metals missed by 0.4 eV per atom on average, and a compound carries its elements' errors in proportion.", "The states at the Fermi level are averaged over about 0.1 eV.", "The formation energy is relative to bcc Ba, fcc Pd (ferromagnetic in r²SCAN, unlike the real metal; the moments lower that metal by about 10 meV per Pd atom) and diamond Si.", "Our list of phases has no other structure of this formula, so none was compared."], "values": {"formation_energy_eV_per_atom": -0.16, "energy_above_hull_meV_per_atom": 187, "cohesive_energy_eV_per_atom": 4.54, "band_gap_eV": 0.0, "states_at_fermi_level_per_eV_per_atom": 0.5, "unenhanced_sommerfeld_coefficient_mJ_per_K2_per_mol_of_atoms": 1.18, "density_g_per_cm3": 4.97, "volume_Å3_per_atom": 17.68, "magnetic_order": "none", "dimensions_of_bonding": 3, "is_polar": false, "nearest_neighbours_Å": {"Si–Si": 2.35, "Pd–Si": 2.46, "Ba–Si": 3.3}, "neighbours": {"Ba": "12 Si at 3.30 Å", "Pd": "6 Si at 2.46 Å [octahedron, angles 81 to 99°]", "Si": "2 Si at 2.35 and 2.52 Å, 2 Pd at 2.46 Å and 1 Ba at 3.30 Å [4 more Si at 3.19 Å]"}, "shortest_distances_of_other_pairs_Å": {"Ba–Pd": 3.65}, "lowest_mixture_of_other_formulas": [{"formula": "Si", "share_of_atoms": 0.529}, {"formula": "BaPd2Si2", "space_group": "C2/c", "share_of_atoms": 0.294, "formation_energy_eV_per_atom": -0.771, "structure_is_by_analogy": true}, {"formula": "Pd2Si", "space_group": "P-62m", "share_of_atoms": 0.176, "formation_energy_eV_per_atom": -0.683, "structure_is_from": "the Materials Project"}], "energy_above_that_mixture_meV_per_atom": 187}, "structure": {"cell": {"a": 8.44}, "sites": [["Ba", "2a", 0, 0, 0], ["Pd", "8c", 0.25, 0.25, 0.25], ["Si", "24g", 0, 0.1491, 0.3608]], "relaxed_in": "r²SCAN", "before_relaxation": {"source": "a guess, made by putting other elements into a known structure and scaling its cell", "space_group": "Im-3", "cell": {"a": 8.436}, "sites": [["Ba", "2a", 0, 0, 0], ["Pd", "8c", 0.25, 0.25, 0.25], ["Si", "24g", 0, 0.1611, 0.3467]]}}, "notes_on_the_results": {"notes": ["No moments survive from a start with parallel spins."]}, "run_times": {"relaxation_and_ground_state": ["The learned potential PET-MAD, first guess at the structure, which DFT may not use (17 atoms): 10 s on 4 vCPUs (AMD EPYC).", "r²SCAN single point, 4 runs (17 atoms): from 8 s (5×5×5 k-mesh, light settings) to 15 s (7×7×7 k-mesh) on 4 vCPUs (AMD EPYC), summing to 46 s.", "r²SCAN relaxation (17 atoms, 5×5×5 k-mesh, 5 steps): 7 s on 16 vCPUs (Intel Xeon).", "r²SCAN single point with band energies (17 atoms, 6×6×6 k-mesh, bands at 59 k-points): 10 s on 16 vCPUs (Intel Xeon).", "Together these used 8.3 vCPU-minutes."]}}